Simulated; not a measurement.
{"formula": "NaTlRuCl6", "space_group": "C2", "property": "band gap", "method": {"name": "HSE06, without phonons or spin–orbit coupling", "program": "dft", "known_error": "In our one test on a magnet of a 4d or 5d metal HSE06's gap was about 2 eV wider than the measured one, and in 44 magnetic insulators of 3d metals it missed by 0.7 eV on average."}, "notes": ["Whether the gap is direct is judged in the zone of the magnetic cell, which is twice as large as the crystal's primitive cell and folds its bands.", "Spin–orbit coupling, which is left out, may change this gap.", "The remaining notes are on the crystal's structure and ground state.", "The magnetic orders were compared without spin–orbit coupling, which is strong on Ru, and can change which is lowest.", "r²SCAN+rVV10 can choose the wrong magnetic order, or give one to a crystal that really has none."], "caution": "The crystal's structure or ground state is in some doubt; see the notes after the results.", "values": {"band_gap_eV": 1.62, "gap_type": "indirect, but nearly direct", "least_direct_gap_eV": 1.64, "band_gap_with_spin_orbit_eV": null}, "structure": {"cell": {"a": 14.111, "b": 10.64, "c": 7.061, "beta": 115.31}, "sites": [["Na", "4c", 0.2303, 0, 0.1631], ["Tl", "2a", 0, 0.356, 0], ["Tl", "2b", 0, 0.7334, 0.5], ["Ru", "4c", 0.2402, 0.6348, 0.2906], ["Cl", "4c", 0.1193, 0.5963, 0.938], ["Cl", "4c", 0.1376, 0.5106, 0.409], ["Cl", "4c", 0.1392, 0.8081, 0.2804], ["Cl", "4c", 0.1429, 0.1633, 0.3614], ["Cl", "4c", 0.1603, 0.2636, 0.8244], ["Cl", "4c", 0.1648, 0.9619, 0.7349]], "relaxed_in": "r²SCAN+rVV10", "starting_structure": "a calculated one from the Alexandria database"}, "ground_state": {"method": "r²SCAN+rVV10", "program": "dft", "energy_above_hull_meV_per_atom": 60, "band_gap_eV": 0.41, "band_gap_with_spin_orbit_eV": 0.36, "magnetic_order": "antiferromagnetic"}, "notes_on_the_results": {"notes": ["HSE06 with spin–orbit coupling isn't set up here for magnets. The change that the coupling makes in r²SCAN+rVV10 would leave a gap of 1.58 eV, but what it does to this partly filled shell there needn't hold in HSE06.", "The remaining notes are on the crystal's structure and ground state.", "The crystal's relaxation began in space group P312 with 9 atoms in the primitive cell, and didn't keep that symmetry.", "The ground state's band edges weren't searched for again with spin–orbit coupling, so its gap with that may be too wide."]}, "run_times": {"this_property": ["HSE06 single point with band energies (36 atoms, 9 k-points, bands at 7 k-points, spin-polarised): 1.7 min on 32 vCPUs (AMD EPYC)."]}}